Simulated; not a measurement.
{"formula": "HoPtSn", "space_group": "P-62m", "property": "Mössbauer parameters", "of": {"nucleus": "119Sn"}, "method": {"name": "r²SCAN", "program": "our DFT code", "known_error": "In our tests its isomer shifts missed 27 measured ones by 0.12 mm/s on average, and its splittings were typically a quarter off, and too large for tin(II)."}, "notes": ["The parameters are for atoms at rest. Velocities are for the γ ray of 23.87 keV. The splitting has the sign of eQVzz, for the excited level's tabulated quadrupole moment Q of −132 mb (Stone, IAEA, INDC(NDS)-0833, 2021).", "The isomer shift is against CaSnO₃ or SnO₂, from the density at the nucleus by a straight line that is fitted to the measured shifts of 27 sites. How well it ranks similar crystals hasn't been tested. Any hyperfine field from the 4f moments of Ho is left out.", "Spin–orbit coupling is left out, which can move the gradients at and beside Pt and Sn. In our tests it moved some heavy elements' by next to nothing, and Bi's in Bi₂Se₃ by over half.", "The remaining notes are on the crystal's structure and ground state.", "Ho is calculated as trivalent, with its 4f electrons held in the core, so their moment and levels are left out. Its PAW file is pslibrary's, regenerated with an added f projector that was set by agreement with VASP.", "The ground state's values with spin–orbit coupling are our DFT code's without it, plus the changes that VASP finds in r²SCAN, since our DFT code can't add it with our PAW files that hold 4f electrons in the core."], "caution": "The crystal's structure or ground state is in some doubt; see the notes after the results.", "structure": {"cell": {"a": 7.451, "c": 3.988}, "sites": [["Ho", "3f", 0.4052, 0, 0], ["Pt", "1a", 0, 0, 0], ["Pt", "2d", "1/3", "2/3", 0.5], ["Sn", "3g", 0.7407, 0, 0.5]], "relaxed_in": "r²SCAN", "starting_structure": "a measured one from the Crystallography Open Database"}, "values": {"sites": {"Sn": {"isomer_shift_mm_per_s": 1.61, "quadrupole_splitting_mm_per_s": -0.65, "Vzz_1e21_V_per_m2": 7.38, "asymmetry": 0.59, "Vzz_axis": "at right angles to c"}}}, "ground_state": {"method": "r²SCAN", "program": "our DFT code", "energy_above_hull_meV_per_atom": 0, "magnetic_order_without_4f_moments": "none"}, "notes_on_the_results": {"notes": ["By Löwdin's projections, Sn's valence shell holds 1.34 s and 2.99 p electrons, of which the p orbital along the axis of Vzz holds 0.91 electrons, and the two across it 1.04 each on average. These counts move charge from anions to cations, so they compare only between sites with like neighbours, and to about 0.03 electron. In our tests an imbalance of under 0.2 electron followed the gradient poorly. In a few test crystals an s electron was worth about +3.6 mm/s of shift, and a p electron −0.4.", "The remaining notes are on the crystal's structure and ground state.", "Learned potentials relaxed some other structures of this formula and put them higher, and DFT didn't calculate them, so one may still be lower."]}, "run_times": {"this_property": ["Our DFT code, r²SCAN single point with electric field gradients (9 atoms, 2,541 k-points): 22 s on 16 vCPUs (AMD EPYC).", "Our DFT code, r²SCAN single point with electric field gradients (9 atoms, 1,296 k-points): 51 s on 4 vCPUs (AMD EPYC).", "Our DFT code, r²SCAN single point (9 atoms, 637 k-points): 39 s on 4 vCPUs (AMD EPYC).", "Together these used 12 vCPU-minutes."]}}